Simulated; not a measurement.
{"formula": "DyPtSn", "space_group": "P-62m", "property": "electric field gradients and quadrupole couplings", "method": {"name": "r²SCAN", "program": "our DFT code", "known_error": "These runs use's own PAW data, which differ from the ground state's."}, "notes": ["The gradients are for atoms at rest. Vzz is the tensor's principal value of largest size. A site's number counts its element's sites in the structure's order.", "Spin–orbit coupling is left out, which can move the gradients at and beside Pt and Sn. In our tests it moved some heavy elements' by next to nothing, and Bi's in Bi₂Se₃ by over half.", "In our tests on five metals of lanthanides with 4f in the core, each relaxed in both codes, our DFT code's and VASP's gradients at atoms other than the lanthanide and Pt differed by up to a quarter, and small ones and their asymmetries by more.", "The remaining notes are on the crystal's structure and ground state.", "Dy is calculated as trivalent, with its 4f electrons held in the core, so their moment and levels are left out. Its PAW file is pslibrary's, regenerated with an added f projector that was set by agreement with VASP.", "The ground state's values with spin–orbit coupling are our DFT code's without it, plus the changes that VASP finds in r²SCAN, since our DFT code can't add it with our PAW files that hold 4f electrons in the core."], "caution": "Some of these results are doubtful; see the notes after them.", "values": {"sites": {"Dy": {"Vzz_1e21_V_per_m2": null}, "Pt1": {"Vzz_1e21_V_per_m2": 4.03, "asymmetry": 0.0, "Vzz_axis": "along c"}, "Pt2": {"Vzz_1e21_V_per_m2": 29.6, "asymmetry": 0.0, "Vzz_axis": "along c"}, "Sn": {"Vzz_1e21_V_per_m2": 7.72, "asymmetry": 0.56}}}, "structure": {"cell": {"a": 7.467, "c": 4.005}, "sites": [["Dy", "3f", 0.4059, 0, 0], ["Pt", "1a", 0, 0, 0], ["Pt", "2d", "1/3", "2/3", 0.5], ["Sn", "3g", 0.7415, 0, 0.5]], "relaxed_in": "r²SCAN", "starting_structure": "a calculated one from the Materials Project"}, "ground_state": {"method": "r²SCAN", "program": "our DFT code", "energy_above_hull_meV_per_atom": 0, "magnetic_order_without_4f_moments": "none"}, "notes_on_the_results": {"notes": ["In 10²¹ V/m², Vzz comes out as +7.07 (asymmetry 0.68) at Dy. That isn't given as a value, since the 4f electrons are frozen as a round shell, which leaves out their own gradient.", "By Löwdin's projections in our DFT code, Pt1's d orbitals hold 8.96 electrons, and dxy + dx²−y² − (dxz + dyz)/2 − dz² is +0.08, with z along the axis of Vzz; Pt2's d orbitals hold 9.03 electrons, and dxy + dx²−y² − (dxz + dyz)/2 − dz² is 0.00, with z along the axis of Vzz. These counts move charge from anions to cations, so they compare only between sites with like neighbours, and to about 0.03 electron. A positive imbalance makes Vzz more positive, but uneven p orbitals, which aren't counted, often outweigh it.", "The gradient at Pt1 and Pt2 is what is left of large parts that cancel.", "At Sn, a coarser mesh of k-points may change the gradient by up to a quarter, or by 0.04 × 10²¹ V/m² where it is small.", "We haven't compared a gradient at Pt1 and Pt2 with measurement, so the known error doesn't cover it.", "The remaining notes are on the crystal's structure and ground state.", "Learned potentials relaxed some other structures of this formula and put them higher, and DFT didn't calculate them, so one may still be lower."]}, "run_times": {"this_property": ["Our DFT code, r²SCAN single point with electric field gradients (9 atoms, 2,420 k-points): 1.8 min on 4 vCPUs (Intel Xeon).", "Our DFT code, r²SCAN single point with electric field gradients on a coarser k-mesh as a check (9 atoms, 1,296 k-points): 98 s on 4 vCPUs (Intel Xeon).", "Our DFT code, r²SCAN single point (9 atoms, 588 k-points): 35 s on 4 vCPUs (AMD EPYC).", "Together these used 16 vCPU-minutes."]}}